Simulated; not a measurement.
{"title": "A matched pair for the selective deposition of Ru: Ru(EtCp)₂, with no inhibitor, on RuO₂(110) and on SiOCH", "precursor": "Ru(EtCp)₂ [bis(ethylcyclopentadienyl)ruthenium]", "co-reactant": "H₂ [hydrogen]", "series": ["Selective deposition: Ru(EtCp)₂ [bis(ethylcyclopentadienyl)ruthenium], with no inhibitor, on two surfaces. The first is each member in turn, and the second is methylated amorphous SiO₂ (a model of SiOCH), with 2.8 Si–CH₃ and 1.4 OH per nm²"], "method": "Plane-wave PAW DFT, on periodic slabs. Learned potentials quenched any glass and proposed the poses and paths, and r²SCAN+rVV10 refined the lowest, so it gives the structures, bond lengths and charges. The other functionals' energies are single points on those structures, with hybrids only where the slab has a gap. A lower pose or path may exist, and only a few sorts of first reaction were searched.", "known_errors": "Such calculations failed our test of whether they predict a measured selectivity. A kinetic rule, which we fixed beforehand, turned their energies into a call of growth on one surface, on the other, or with no selectivity. It was right for 22 of 50 published cases (44%), where always saying “no selectivity” is right for 25. Of the 25 selective cases it got 6 and had 3 backwards, and it called 9 of the other 25 selective. Where all the functionals agreed it was right for 19 of 38. On 24 further cases it got 11, as does that same guess. This tests the slabs, the energies and that rule together, and says nothing of any one energy's accuracy. The simpler comparisons of rates that are given here weren't tested themselves, and neither they nor the methods' agreement should be read as a forecast of whether or where a film grows. Each surface is one small, ideal patch, which is taken to stay as it is. A rate is that of the most reactive site that was found, however scarce, so a face with few such sites can seem as reactive as one with many. Steps, grain boundaries, dirt, later reactions, the precursor's decomposition in the gas and the growth of nuclei are left out, so a ratio of first steps' rates isn't a film's selectivity. This method's transition states missed our check against measurements: r²SCAN+rVV10 put 18 of 19, mostly of small molecules on silicon and metals, lower against the gas than experiments do, and was off by 0.38 eV on average (76% of their mean size, or 3.7 decades in a rate at 250 °C), and rev-vdW-DF2 by 0.30 eV (59%). A second check judged r²SCAN+rVV10's mean errors by pass marks that we fixed beforehand. Its measurements are mostly of small molecules, and its desorptions mostly of weakly bound ones, near 200 K. The 55 free-energy barriers to desorption from metals were 22% off, mostly too high, which passes, but is no better than guessing one value for all (rev-vdW-DF2 was 30% off, mostly too low, and misses). Without Au and Ag r²SCAN+rVV10's error is 32%, which would miss. The 31 on bare oxides and graphite were 18% off, which passes (rev-vdW-DF2 was 29% off, and misses). The 20 prefactors of desorption were 1.5 decades off, mostly too high, which only just passes, but is no better than guessing one value for all. The 16 free-energy barriers to a first reaction on metals were 26% off, mostly too low, which misses (rev-vdW-DF2 was 26% off, mostly too low, and misses). The 14 free-energy barriers to a layer's decomposition on metals were 51% off, mostly too high, which misses, and is no better than guessing one value for all (rev-vdW-DF2 was 50% off, and misses). The worst was four times too high, in a perfect layer that left its fragments no free site, and 3 more layers gave no value. The 10 chances that a precursor reacts at a collision were 4.2 decades off, too high in 8, which misses, and is no better than guessing one value for all (rev-vdW-DF2 was 4.0 decades off, too high in 8, and misses). About half of those references are our estimates from the dose that saturates a face, whereas the calculation is for its best site. The 12 chances that H₂ or CH₄ reacts at a collision with a metal were 1.6 decades off, too high in 12, which passes (rev-vdW-DF2 was 1.0 decades off, too high in 10, and passes). The 43 full layers' densities were 27% off, which misses. On metals the outcome was right for 42 of 43 molecules that react on heating, and 18 of 27 that leave whole, which misses. Another 5 of its slowest cases hadn't ended. No rate was checked for a precursor of Mo, Ru or Hf, on a native oxide, or for any precursor on a layer. The SiOCH slab may not be in its lowest form. ", "definitions": "Energies are electronic ones, in eV, with no zero-point term. A binding energy, a top and a reaction energy count from the surface and the molecule apart, and are negative where they lie lower. A reaction's top is its highest saddle, or what stands in for one, and its products may lie higher still. Its barrier is that top above the whole molecule's bound state, as it's given. No barrier was searched between that state and the gas or a path's start, so the desorption barrier is taken as the binding's size. A reaction's values are those of the site where its path was followed, and its product may lie lower at another. A table of the fastest reaction's rates takes each method's own fastest at each temperature. A star marks what is bound to the surface, and ·H a molecule or ligand that has taken up a hydrogen.", "rates": {"about": "Rates are by transition-state theory, from each named method's energies on r²SCAN+rVV10's structures, with a value for each temperature. The spread is the range of the methods' logarithms. rev-vdW-DF2 and optB88-vdW are close kin, so their agreement shows little. Gases are ideal, with their translation, rigid rotation, symmetry number and spin. Calculated vibrations are r²SCAN+rVV10's harmonic ones, of the whole molecule and of the surface's light atoms that it engages. A small imaginary one counts as real, and any under 50 cm⁻¹ is raised to that. Estimated vibrations come from a rule of ours, which turns a gas's rigid motions into soft vibrations and is fitted to calculated ones, so their prefactors are only typical ones. On 919 calculated states, most of them outside that fit, it misses the free energy's thermal part by 12% on average (about 13-fold in a rate at 280 °C), and by far more with bulky ligands, so it's shifted to match a like calculated state where there is one. Every site is taken to cover 0.2 nm², to match the calculated one, to ignore its neighbours and to trap each molecule that strikes it while it's empty. Desorption follows from that by detailed balance. “At once” marks a constant over kT/h, about 10¹³ s⁻¹, where this theory fails and no spread is given. A reaction's rate is how fast an unreacted site is converted for good, if that were its only reaction. A product can fall back until its by-product leaves, or until a further step uses it up, which is assumed to take a second. Only the time that a site spends unreacted is counted, so a rate can exceed that step's. The rate includes the wait for a molecule, so it can't exceed the collisions, and methods that all reach that limit may still differ on the barrier. Tunnelling, other conformers and a weakly bound molecule's free gliding are left out, so the spread isn't the whole error. These are single steps on an ideal face, and not rates of growth.", "celsius": [150, 250, 350], "pressures_Pa": {"precursor": 10, "co-reactant": 100}}, "surfaces": {"RuO₂(110)": {"is": "bare RuO₂(110)", "note": "This slab's lowest state is magnetic in r²SCAN+rVV10, and more weakly so in RPBE, which wasn't checked against a measurement.", "work_function_eV": {"r²SCAN+rVV10": 5.67}}, "SiOCH": {"is": "methylated amorphous SiO₂ (a model of SiOCH), with 2.8 Si–CH₃ and 1.4 OH per nm²", "note": "This is one patch of 1.5 nm² of one glass, whose sites differ from each other and from other patches'. It has strained small rings, and hollows about 5 Å deep. Its methyls are all on top, where a real low-k film also has them inside, and often pores.", "slab's_band_edges_from_the_vacuum_eV": {"r²SCAN+rVV10": {"highest_filled": -7.73, "lowest_empty": -1.43}, "HSE06-D3(BJ)": {"highest_filled": -8.57, "lowest_empty": -1.24}}}}, "precursor_on_the_clean_surfaces": {"RuO₂(110)": {"cell": "1.18 nm², 108 atoms before the gas, 3×3 k-points and 540 eV", "whole_molecule": {"held_by": "1 bond between its C and the face's Ru", "shortest_distances_Å": {"its C to the face's Ru": 2.44}, "bader_charge_of_the_bound_molecule_e": 0.27, "binding_energy_eV": {"r²SCAN+rVV10": -1.83, "rev-vdW-DF2": -1.61, "optB88-vdW": -1.88, "spread": "0.27 eV (15%)"}, "vibrations": "calculated", "desorption": {"log10_prefactor_per_second_at_250_C": 18.4, "log10_rate_constant_per_second": {"r²SCAN+rVV10": [-2.5, 1.5, 4.2], "rev-vdW-DF2": [0.2, 3.7, 6.0], "optB88-vdW": [-3.0, 1.1, 3.8], "spread": [3.2, 2.6, 2.2]}}}, "fastest_reaction_by_r²SCAN+rVV10_at_250_C": {"equation": "Ru(EtCp)₂ → C₁₄H₁₇Ru* + H*, by C–H scission", "doubts": ["Some of these results are doubtful; see the notes after them."], "sort": "scission of one of its C–H bonds", "lengths_at_its_top_Å": {"C–H, parting": 1.34, "H–O, forming": 1.36}, "bader_charge_of_the_gas's_atoms_at_its_end_e": 0.53, "barrier_eV": {"r²SCAN+rVV10": 0.72, "rev-vdW-DF2": 0.63, "optB88-vdW": 0.68, "spread": "0.09 eV (12%)"}, "top_eV": {"r²SCAN+rVV10": -1.11, "rev-vdW-DF2": -0.98, "optB88-vdW": -1.2, "spread": "0.22 eV (20%)"}, "reaction_energy_eV": {"r²SCAN+rVV10": -2.14, "optB88-vdW": -2.1}, "vibrations": "calculated", "log10_prefactor_per_second_at_250_C": 13.1, "notes_on_the_results": {"doubts": ["By r²SCAN+rVV10 at 250 °C its product mostly falls back, so its rate rests on the assumed further step, and would be higher if that is quicker."]}}, "log10_rate_of_the_fastest_reaction_per_site_per_second": {"r²SCAN+rVV10": [3.5, 2.8, 2.0], "rev-vdW-DF2": [2.6, 2.2, 0.0], "optB88-vdW": [3.9, 3.4, 2.8], "spread": [1.3, 1.2, 2.8]}, "other_reactions": [{"equation": "Ru(EtCp)₂ → Ru(EtCp)* + EtCp* (one of its paths)", "doubts": ["Some of these results are doubtful; see the notes after them."], "r²SCAN+rVV10": {"top_eV": -0.85, "reaction_energy_eV": -1.96}, "notes_on_the_results": {"doubts": ["At 250 °C its product mostly falls back.", "One of its bonds parts where no saddle was located, so its saddle is that of another stage.", "Its saddle is very loose, or another motion's.", "On its path the molecule comes near its periodic image, so the values include that contact.", "Its reaction energy is that of a lower form of the product, to which no way was calculated."]}}, {"equation": "Ru(EtCp)₂ → Ru(EtCp)* + EtCp* (one of its paths)", "doubts": ["Some of these results are doubtful; see the notes after them."], "r²SCAN+rVV10": {"top_eV": -0.76, "reaction_energy_eV": -1.98}, "notes_on_the_results": {"doubts": ["At 250 °C its product mostly falls back.", "Its saddle is that of one stage of the reaction, and wasn't joined to the reactants and the product, so a higher one may lie on the way.", "On its path the molecule comes near its periodic image, so the values include that contact."]}}]}, "SiOCH": {"cell": "1.45 nm², 109 atoms before the gas, 1×1 k-points and 540 eV", "whole_molecule": {"held_by": "no bond or hydrogen bond, going by distances", "shortest_distances_Å": {"its C to the face's H": 2.1}, "bader_charge_of_the_bound_molecule_e": 0.03, "binding_energy_eV": {"r²SCAN+rVV10": -0.84, "rev-vdW-DF2": -0.77, "optB88-vdW": -1.1, "HSE06-D3(BJ)": -0.97, "ωB97M-V": -0.9, "spread": "0.33 eV (39%)"}, "vibrations": "calculated", "desorption": {"log10_prefactor_per_second_at_250_C": 17.3, "log10_rate_constant_per_second": {"r²SCAN+rVV10": [8.6, 10.3, 11.4], "rev-vdW-DF2": [9.3, 10.9, 11.9], "optB88-vdW": [5.5, 7.8, 9.3], "HSE06-D3(BJ)": [7.0, 9.0, 10.3], "ωB97M-V": [7.8, 9.6, 10.8], "spread": [3.8, 3.1, 2.6]}}}, "fastest_reaction_by_r²SCAN+rVV10_at_250_C": {"equation": "O–H* + Ru(EtCp)₂ → O–Ru(EtCp)* + EtCpH", "doubts": ["Some of these results are doubtful; see the notes after them."], "sort": "exchange of its EtCp with the face's O–H", "lengths_at_its_top_Å": {"O–H, parting": 1.24, "H–C, forming": 1.35, "Ru–O, forming": 2.17}, "barrier_eV": {"r²SCAN+rVV10": 2.02, "rev-vdW-DF2": 1.98, "optB88-vdW": 1.91, "HSE06-D3(BJ)": 2.21, "ωB97M-V": 2.35, "spread": "0.44 eV (22%)"}, "top_eV": {"r²SCAN+rVV10": 1.18, "rev-vdW-DF2": 1.2, "optB88-vdW": 0.81, "HSE06-D3(BJ)": 1.24, "ωB97M-V": 1.44, "spread": "0.63 eV (53%)"}, "reaction_energy_with_the_by_product_in_the_gas_eV": {"r²SCAN+rVV10": 1.98, "rev-vdW-DF2": 1.89, "optB88-vdW": 1.57, "HSE06-D3(BJ)": 1.96, "ωB97M-V": 2.02, "spread": "0.45 eV (23%)"}, "desorption_barrier_of_the_by_product_eV": {"r²SCAN+rVV10": 1.73, "rev-vdW-DF2": 1.62, "optB88-vdW": 1.71, "HSE06-D3(BJ)": 1.57, "ωB97M-V": 1.57, "spread": "0.16 eV (9%)"}, "vibrations": "calculated", "log10_prefactor_per_second_at_250_C": 12.2, "notes_on_the_results": {"doubts": ["A stretch of its way has no located saddle, and a higher one may lie there."]}}, "log10_rate_of_the_fastest_reaction_per_site_per_second": {"r²SCAN+rVV10": [-18.6, -14.5, -11.5], "rev-vdW-DF2": [-17.8, -13.6, -10.9], "optB88-vdW": [-13.9, -10.6, -8.3], "HSE06-D3(BJ)": [-18.7, -14.3, -11.4], "ωB97M-V": [-19.5, -15.1, -12.5], "spread": [5.6, 4.5, 4.2]}}}, "co_reactant_on_the_clean_surface": {"RuO₂(110)": {"cell": "1.18 nm², 108 atoms before the gas, 3×3 k-points and 540 eV", "whole_molecule": {"held_by": "no bond or hydrogen bond, going by distances", "shortest_distances_Å": {"its H to the face's Ru": 1.93}, "its_most_stretched_bond": "H–H, by 6%", "bader_charge_of_the_bound_molecule_e": 0.06, "binding_energy_eV": {"r²SCAN+rVV10": -0.49, "rev-vdW-DF2": -0.5, "optB88-vdW": -0.48, "spread": "0.02 eV (4%)"}, "vibrations": "calculated", "desorption": {"log10_prefactor_per_second_at_250_C": 15.1, "log10_rate_constant_per_second": {"r²SCAN+rVV10": [10.6, 11.4], "rev-vdW-DF2": [10.5, 11.4, 11.9], "optB88-vdW": [10.6, 11.5]}}}, "fastest_reaction_by_r²SCAN+rVV10_at_250_C": {"equation": "H₂ → H* + H*", "doubts": ["Some of these results are doubtful; see the notes after them."], "sort": "scission of its H–H bond", "lengths_at_its_top_Å": {"H–H, parting": 0.91, "H–O, forming": 1.47}, "bader_charge_of_the_gas's_atoms_at_its_end_e": 0.38, "barrier_eV": {"r²SCAN+rVV10": 0.37, "rev-vdW-DF2": 0.34, "optB88-vdW": 0.38, "spread": "0.04 eV (11%)"}, "top_eV": {"r²SCAN+rVV10": -0.12, "rev-vdW-DF2": -0.16, "optB88-vdW": -0.11, "spread": "0.05 eV (42%)"}, "reaction_energy_eV": {"r²SCAN+rVV10": -1.1, "rev-vdW-DF2": -0.95, "optB88-vdW": -0.93, "spread": "0.17 eV (15%)"}, "vibrations": "calculated", "log10_prefactor_per_second_at_250_C": 12.4, "notes_on_the_results": {"doubts": ["By r²SCAN+rVV10 at 250 °C its product mostly falls back, so its rate rests on the assumed further step, and would be higher if that is quicker."]}}, "log10_rate_of_the_fastest_reaction_per_site_per_second": {"r²SCAN+rVV10": [1.8, -0.3, -1.8], "rev-vdW-DF2": [0.1, -1.7, -3.0], "optB88-vdW": [-0.1, -1.9, -3.1], "spread": [1.9, 1.6, 1.3]}}}, "co_reactant_on_what_the_precursor_leaves_at_250_C": {"SiOCH": {"the_fragment": "It's the product of O–H* + Ru(EtCp)₂ → O–Ru(EtCp)* + EtCpH. The fragment is taken as given. By r²SCAN+rVV10 at 250 °C and 10 Pa it forms at 10^-14.5 s⁻¹ for each site. That first reaction has doubts of its own. An atom that is called the face's may be the fragment's.", "cell": "1.45 nm², 125 atoms before the gas, 1×1 k-points and 540 eV", "whole_molecule": {"held_by": "2 bonds between its H and the face's Ru", "shortest_distances_Å": {"its H to the face's Ru": 1.72}, "its_most_stretched_bond": "H–H, by 15%", "bader_charge_of_the_bound_molecule_e": -0.03, "binding_energy_eV": {"r²SCAN+rVV10": -0.53, "rev-vdW-DF2": -0.43, "optB88-vdW": -0.41, "HSE06-D3(BJ)": -0.53, "ωB97M-V": -0.49, "spread": "0.12 eV (23%)"}, "vibrations": "calculated", "desorption": {"log10_prefactor_per_second_at_250_C": 15.3, "log10_rate_constant_per_second": {"r²SCAN+rVV10": [10.1, 11.1, 11.8], "rev-vdW-DF2": [11.3, 12.1, 12.6], "optB88-vdW": [11.5, 12.2, 12.7], "HSE06-D3(BJ)": [10.1, 11.1, 11.8], "ωB97M-V": [10.6, 11.5, 12.1], "spread": [1.4, 1.1, 0.9]}}}, "fastest_reaction_by_r²SCAN+rVV10_at_250_C": {"equation": "Ru(EtCp)* + H₂ → RuH* + EtCpH", "doubts": ["Some of these results are doubtful; see the notes after them."], "sort": "transfer of its hydrogen to the fragment's EtCp", "lengths_at_its_top_Å": {"H–H, parting": 2.02, "H–C, forming": 1.5, "Ru–H, forming": 1.54}, "reaction_energy_with_the_by_product_in_the_gas_eV": {"r²SCAN+rVV10": 3.14, "rev-vdW-DF2": 3.48, "optB88-vdW": 3.49, "HSE06-D3(BJ)": 3.05, "ωB97M-V": 3.08, "spread": "0.44 eV (14%)"}, "the_same_with_the_product_settled_to_a_lower_form_which_the_rates_do_not_use_eV": {"r²SCAN+rVV10": 3.03, "rev-vdW-DF2": 3.35, "optB88-vdW": 3.36, "HSE06-D3(BJ)": 2.93, "ωB97M-V": 2.91, "spread": "0.45 eV (15%)"}, "desorption_barrier_of_the_by_product_eV": {"r²SCAN+rVV10": 3.23, "rev-vdW-DF2": 3.51, "optB88-vdW": 3.51, "HSE06-D3(BJ)": 3.06, "ωB97M-V": 2.91, "spread": "0.60 eV (19%)"}, "vibrations": "calculated", "log10_prefactor_per_second_at_250_C": 13.3, "notes_on_the_results": {"doubts": ["By r²SCAN+rVV10 at 250 °C its product mostly falls back, so its rate rests on the assumed further step, and would be higher if that is quicker.", "Another proposed path, which might be lower, came to nothing in DFT.", "The total spin changes on its way, and that crossing wasn't calculated."]}}, "other_reactions": [{"equation": "Ru(EtCp)* + H₂ → RuH(EtCp)* + H*, with that H on an atom that held the fragment", "doubts": ["Some of these results are doubtful; see the notes after them."], "r²SCAN+rVV10": {"reaction_energy_eV": 0.22}, "notes_on_the_results": {"doubts": ["At 250 °C its product mostly falls back.", "Its reaction energy is that of a lower form of the product, to which no way was calculated."]}}]}}, "comparison": {"about": "These are calculated steps on ideal slabs, and no forecast of whether or where a film grows, even where the methods agree. A rule that we built on such steps called 22 of 50 published cases of selective deposition rightly (44%), where always saying “no selectivity” gets 25. What follows comes from the same states as the rates above. The precursor's uptake is how often an empty site gains it for at least a second. Where the bound molecule stays that long, every collision is assumed to count, less any that a calculated saddle before that state turns back. Otherwise it's the collisions times the chance of its likeliest reaction that leaves its central atom there. It has a range where a product can fall back or carry that atom off, or where the whole molecule, if it ignored its neighbours, would fill most sites but leaves within a second, as the further step that uses that state up takes a second or no time. Where r²SCAN+rVV10 has a by-product leave within that second, its calculated exit is the further step, and gives no range.", "log10_of_the_precursor's_uptake_on_RuO₂(110)_over_that_on_SiOCH": {"r²SCAN+rVV10": ["18.8 to 22.8", 18.6, "13.8 to 15.6"], "rev-vdW-DF2": ["19.1 to 22.0", "16.4 to 17.8", "10.9 to 15.0"], "optB88-vdW": ["14.4 to 18.1", 14.7, 11.4], "spread": [4.7, 3.9, 4.2]}, "at_250_C": "By r²SCAN+rVV10, on RuO₂(110) the precursor is taken up by reacting (Ru(EtCp)₂ → C₁₄H₁₇Ru* + H*, by C–H scission), at about 10^4 s⁻¹. On RuO₂(110) that uptake is an empty site's, but most sites hold the whole molecule, and so react at about 10^3 s⁻¹. On SiOCH the precursor is taken up by reacting (O–H* + Ru(EtCp)₂ → O–Ru(EtCp)* + EtCpH), at under 10^-10 s⁻¹. On SiOCH part of that reaction's way has no calculated top, so the rate may be too high. Its calculated uptake is at least tenfold faster on RuO₂(110) by all 3 methods."}, "run_times": {"about": "Measured hours of all the calculations that this pair draws on, most of which other records share. A card is a GPU.", "programs": ["dft", "dft", "PET-MAD-S 1.6.0", "PET-OMat-S 1.0.0", "dft-python", "simple-dftd3 1.7"], "r²SCAN+rVV10": {"core_hours": 3287.82, "card_hours": 0.04}, "rev-vdW-DF2": {"core_hours": 104.44}, "optB88-vdW": {"core_hours": 92.78}, "HSE06-D3(BJ)": {"core_hours": 10.07, "card_hours": 0.12}, "ωB97M-V": {"core_hours": 32.08, "card_hours": 0.28}, "searches, and other runs": {"core_hours": 422.99, "card_hours": 0.11}}}